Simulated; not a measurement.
{"material": "amorphous Ta₃₉La₃₃Hf₂₈ oxide", "nominal_atomic_percent": {"Hf": 9.24, "La": 10.89, "O": 67.0, "Ta": 12.87}, "how_its_cells_were_made": "The learned potential PET-MAD-S 1.6 cooled 6 melts of about 101 atoms (starting temperature 4400 to 4500 K) at 97 to 99 K/ps, with its pressure corrected to DFT's, to 45% of their starting temperature, and then to 300 K in a few ps. VASP, in r²SCAN+rVV10 without spin, then relaxed each glass's atoms and volume at 0 K. Springs kept the hot anions from pairing. So fast a quench leaves more disorder than a real glass has, and the composition may really crystallise or unmix.", "cell": "Number 4 of 6. One cell's values scatter about the glass's.", "atoms_in_the_cell": {"Hf": 9, "La": 11, "O": 67, "Ta": 13}, "structure": {"method": "A learned potential's quench, last relaxed in r²SCAN+rVV10 by our DFT code.", "cubic_cell_side_angstrom": 11.2, "positions_angstrom": {"Hf": [[9.04, 5.13, 9.99], [8.46, 2.42, 5.09], [2.5, 2.57, 2.92], [7.45, 3.28, 1.37], [2.93, 5.28, 5.45], [0.22, 0.54, 3.8], [4.52, 1.33, 11.18], [9.96, 1.58, 8.84], [0.4, 2.62, 6.29]], "La": [[2.39, 9.89, 1.32], [3.52, 0.11, 5.65], [0.95, 3.55, 10.74], [5.92, 6.26, 7.32], [4.15, 5.5, 2.0], [10.62, 4.46, 2.92], [9.39, 8.76, 2.85], [6.45, 11.03, 2.61], [3.38, 3.38, 8.35], [10.02, 9.15, 9.45], [0.54, 9.57, 6.36]], "O": [[2.6, 4.67, 3.6], [1.82, 7.52, 11.19], [9.54, 1.23, 4.05], [2.66, 10.79, 7.98], [7.03, 0.24, 6.95], [6.95, 2.98, 6.61], [9.86, 4.03, 5.28], [4.77, 7.01, 0.18], [4.55, 5.51, 9.07], [10.19, 8.38, 0.59], [5.47, 0.25, 9.32], [7.98, 1.9, 8.97], [2.84, 5.1, 0.13], [4.47, 11.04, 1.36], [1.55, 6.51, 6.22], [10.63, 6.57, 9.65], [7.87, 9.75, 4.46], [10.82, 4.73, 7.49], [9.31, 2.39, 1.24], [0.11, 1.37, 10.59], [10.39, 5.17, 0.53], [0.29, 6.74, 2.36], [0.87, 10.12, 10.6], [10.06, 3.46, 9.59], [3.83, 2.26, 4.52], [1.01, 0.65, 5.75], [8.16, 3.78, 3.35], [8.77, 6.48, 3.17], [11.16, 11.02, 8.38], [10.11, 7.03, 6.55], [5.88, 7.11, 3.62], [0.97, 2.14, 8.24], [7.04, 8.16, 6.91], [9.21, 0.05, 10.26], [2.21, 0.56, 3.12], [3.56, 8.13, 9.07], [1.93, 5.56, 8.91], [4.2, 6.9, 5.61], [0.96, 3.19, 1.74], [0.68, 8.25, 8.24], [9.33, 9.71, 7.06], [6.34, 1.73, 0.98], [0.71, 2.63, 4.21], [2.01, 3.82, 6.41], [4.87, 9.81, 7.07], [3.28, 10.71, 10.41], [6.96, 8.79, 1.45], [6.6, 1.77, 4.35], [7.65, 4.16, 10.89], [8.65, 10.81, 1.73], [2.66, 9.16, 5.09], [6.49, 5.1, 1.82], [4.52, 4.44, 6.48], [7.57, 5.58, 5.52], [3.79, 2.68, 1.41], [5.32, 2.69, 9.5], [5.49, 4.43, 4.11], [10.99, 9.82, 4.18], [5.04, 9.97, 4.24], [9.7, 1.97, 6.81], [4.68, 1.85, 6.94], [8.19, 5.36, 8.11], [5.95, 8.98, 9.79], [3.39, 7.9, 2.67], [0.09, 11.18, 1.79], [7.92, 6.97, 10.43], [2.71, 1.87, 10.17]], "Ta": [[7.66, 9.78, 6.31], [7.11, 5.71, 3.57], [4.34, 9.89, 8.81], [1.55, 0.29, 9.5], [5.39, 2.98, 5.31], [0.11, 6.92, 0.53], [0.59, 6.41, 7.84], [3.32, 6.49, 10.07], [4.16, 8.32, 4.3], [9.23, 5.42, 6.54], [9.85, 0.65, 0.76], [6.47, 7.87, 11.15], [6.35, 1.66, 8.22]]}}, "density": {"method": "The volume that VASP's r²SCAN+rVV10 gave after the learned potential's quench.", "known_error": "It was 4% from the measured density (root mean square) in 45 oxide glasses and dense films.", "g_per_cm3": 7.75}, "thermal_conductivity": {"method": "Calculated by the harmonic theory of Allen and Feldman, in r²SCAN+rVV10 without spin, by our plane-wave PAW DFT code. That relaxed the cell's atoms again at its volume, to 0.003 eV/Å, and found its force constants by perturbation theory, at 500 eV and Γ. They were interpolated to 4×4×4 wavevectors, with the long-ranged forces of the Born charges. A mode's diffusivity sums its couplings to the others by the heat flux, and we gave that sum's delta function a Gaussian's standard deviation of 1 meV, which is four spacings of the lower half of the modes. The modes have Bose–Einstein statistics, and the structure is frozen at every temperature. Anharmonicity, the long free paths of sound waves, any electrons' heat and a film's interfaces are left out.", "known_error": "It usually reads low, and it failed its check on films. For about 55 bulk oxide glasses at room temperature, it gave a median 0.8 of the measured value, and 0.65 to 1.1 for eight in ten. About a quarter of those were measured as diffusivities, which we multiplied by our own heat capacities. For 19 oxide and nitride films the median was 0.8 too, but that range was 0.5 to 1.6, and it predicted the changes between one laboratory's films no better than assuming none. In–Zn and In–Ga–Zn oxides read 0.45 to 0.75, and no oxide of Hf or Zr could be checked. Other temperatures are nearly unchecked, and the cold values can be much lower still, as Si₃N₄'s was at 100 K.", "at_300_k_w_per_m_k": 0.712, "along_x_y_and_z_at_300_k_w_per_m_k": [0.744, 0.676, 0.718], "by_temperature_w_per_m_k": {"100 K": 0.387, "150 K": 0.513, "200 K": 0.603, "250 K": 0.667, "300 K": 0.712, "400 K": 0.77, "500 K": 0.802, "600 K": 0.821}}, "dielectric_response": {"method": "Perturbation theory in r²SCAN+rVV10 by our DFT code, on a shifted 2×2×2 mesh, with the ions' part from the harmonic modes at Γ. One soft mode can dominate that part in a cell.", "known_error": "These weren't themselves checked against measurements. In 356 oxide cells both constants were a median 2% above those of a method in VASP, whose static constant erred by about 25% against measured oxides. That one was 1.6 to 1.8 times too high for five of nine films with much La or Zr, and only 0.4 to 0.6 of the four highest measured constants, those of Nb₂O₅, SrTa₂O₆, LaLuO₃ and a bismuth borate.", "electronic_dielectric_constant": 4.24, "static_dielectric_constant": 20.2, "mean_born_charges_e": {"Hf": 5.01, "La": 4.37, "O": -2.47, "Ta": 5.55}}, "run_times": ["r²SCAN+rVV10 relaxation, perturbation theory with a field and Allen–Feldman sums in our DFT code (100 atoms): 684 s on 16 vCPUs (AMD EPYC)."]}